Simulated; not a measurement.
{"formula": "RbTmSiSe4", "space_group": "P2_1/m", "property": "refractive index and optical absorption", "method": {"name": "r²SCAN+rVV10 by independent particles, moved to HSE06's gap, without excitons, local fields, phonons or spin–orbit coupling", "program": "our DFT code", "known_error": "We have no test with 4f electrons held in the core, and in our tests on 54 other crystals with direct gaps over 1.2 eV, it missed the refractive index measured below the gap by 3% on average."}, "notes": ["The 4f electrons of Tm are held in the core, so every transition from or to them is missing, and the real crystal can absorb light below these onsets.", "The onsets share the error of HSE06's gap. In our tests on six semiconductors with 4f electrons in the core, HSE06's gap was narrower than the measured one, mostly an edge of absorption, by 0.35 eV on average and by up to 0.6.", "Coordinates of k are in the reciprocal axes of the conventional cell.", "The remaining notes are on the crystal's structure and ground state.", "Tm is calculated as trivalent, with its 4f electrons held in the core, so their moment and levels are left out. Its PAW file is pslibrary's, regenerated with an added f projector that was set by agreement with VASP.", "Tm's empty 4f level may really lie below the conduction band, and narrow the gap.", "The gap in r²SCAN+rVV10 is usually too narrow, unless a real 4f level lies inside it."], "structure": {"cell": {"a": 6.528, "b": 6.899, "c": 9.168, "beta": 108.87}, "sites": [["Rb", "2e", 0.2518, 0.25, 0.4421], ["Tm", "2e", 0.272, 0.25, 0.9494], ["Si", "2e", 0.7187, 0.25, 0.8316], ["Se", "2e", 0.9131, 0.25, 0.6699], ["Se", "2e", 0.9357, 0.25, 0.078], ["Se", "4f", 0.4852, 0.505, 0.7937]], "relaxed_in": "r²SCAN+rVV10", "starting_structure": "a calculated one from the Alexandria database"}, "values": {"refractive_index_at_long_wavelengths": 2.31, "electronic_permittivity": 5.32, "refractive_index_at_589_nm": 2.42, "refractive_index_at_589_nm_by_polarisation": {"at 32° from c": 2.35, "along b": 2.43, "at 13° from a": 2.49}, "birefringence_at_long_wavelengths": 0.106, "birefringence_at_589_nm": 0.137, "abbe_number": 15, "onset_of_direct_absorption_at_1_per_μm_eV": 3.32, "onset_above_band_gap_eV": 0.54, "onset_of_direct_absorption_at_10_per_μm_eV": 3.9, "direct_absorption_at_589_nm_per_μm": 0, "efficiency_of_an_ideal_solar_cell_0.5_μm_thick_by_direct_absorption_percent": 2.1}, "ground_state": {"method": "r²SCAN+rVV10", "program": "our DFT code", "energy_above_hull_meV_per_atom": 0, "magnetic_order_without_4f_moments": "none"}, "notes_on_the_results": {"notes": ["Every transition is moved up by 0.48 eV, which makes the least direct gap 2.93 eV, as in HSE06. The band gap in HSE06 is 2.77 eV, and without phonons nothing is absorbed between the two.", "The transition across r²SCAN+rVV10's least direct gap, at the zone-boundary point k = (0.5, 0, −0.5), is forbidden or nearly so: its Kane energy 2|p|²/m is under 0.01 eV. The first transition at that point whose mean Kane energy is 1 eV or more lies 1.06 eV higher.", "Direct absorption that is under 1 per μm, but can still matter in a thick piece, begins at the least direct gap of 2.93 eV.", "Some polarisation reaches 1 per μm at 3.29 eV, and at 3.66 eV all of them do, a spread of 0.37 eV. The first polarisation lies along b and the last at 47° from c, 90° apart.", "Up to 10 eV, the mean ε₂, smoothed by 0.1 eV, has a peak of 9.1 at 7.1 eV.", "Sunlight (AM1.5G) offers 3.3 mA/cm² above the band gap of 2.77 eV, of which a film 500 nm thick on a mirror, with no reflection at its front, absorbs 0.9 by direct transitions. With only the radiative loss of a perfect absorber with that gap, a film's efficiency would be 2.1%."]}, "run_times": {"this_property": ["Our DFT code, HSE06 single point with band energies (14 atoms, 24 k-points, bands at 5 k-points): 2.1 min on 16 vCPUs (Intel Xeon).", "Our DFT code, r²SCAN+rVV10 single point with independent-particle optics (14 atoms, 54 k-points, 168 bands, k·p interpolation between the k-points): 5.8 min on 4 vCPUs (Intel Xeon).", "Our DFT code, r²SCAN+rVV10 single point with independent-particle optics (14 atoms, 54 k-points, 1 k-point for the optics, 36 empty bands): 95 s on 4 vCPUs (Intel Xeon).", "Together these used 64 vCPU-minutes."]}}